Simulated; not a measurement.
{"formula": "EuCu2Sn2", "space_group": "C2/m", "property": "plasma frequency and Fermi velocity", "method": {"name": "r²SCAN", "program": "The DFT code and BoltzTraP2 26.3.1", "known_error": "In our tests on 28 metals, its plasma frequencies missed the measured ones by 13% in the median and were mostly too high, most of all in the magnets Fe and FeSn, at 1.7 and 2.6 times the measured."}, "notes": ["BoltzTraP2 interpolated the bands from 6298 irreducible k-points. The sums over the Fermi surface are at 300 K, without spin–orbit coupling. The plasma frequency is Drude's, unscreened. All electrons are taken to have one mean free path λ, which isn't calculated. Correlations that make electrons heavier are left out.", "These are the figures of the magnetic order that is given, and can change much with that order.", "The remaining notes are on the crystal's structure and ground state.", "r²SCAN puts Eu's filled 4f levels too high, which narrows the gap of a compound of divalent Eu or closes it, and its volume can be 5% too small.", "r²SCAN can choose the wrong magnetic order in a metal."], "caution": "The crystal's structure or ground state is in some doubt; see the notes after the results.", "values": {"plasma_frequency_eV": 4.19, "rms_fermi_velocity_1e5_m_per_s": 5.08, "resistivity_times_mean_free_path_1e-16_ohm_m2": 15.1, "lowest_plasma_frequency_eV": 3.6, "highest_plasma_frequency_eV": 4.59, "resistivity_times_mean_free_path_along_best_axis_1e-16_ohm_m2": 13.1, "resistivity_times_mean_free_path_along_worst_axis_1e-16_ohm_m2": 18.8}, "structure": {"cell": {"a": 11.139, "b": 4.3, "c": 4.76, "beta": 109.25}, "sites": [["Eu", "2a", 0, 0, 0], ["Cu", "4i", 0.2567, 0, 0.8559], ["Sn", "4i", 0.3587, 0, 0.4302]], "relaxed_in": "r²SCAN", "starting_structure": "a calculated one from the Materials Project"}, "ground_state": {"method": "r²SCAN", "program": "dft", "energy_above_hull_meV_per_atom": 0, "magnetic_order": "antiferromagnetic"}, "notes_on_the_results": {"notes": ["The plasma frequency is 4.59 eV along a, 4.31 along b and 3.60 normal to the ab plane, with a root mean square of 4.19. On their own k-mesh, these sums have 0.56 states per eV and atom at the Fermi level.", "The resistivity times λ is 13.1 × 10⁻¹⁶ Ω m² at 3° from a, 14.4 along b and 18.8 at 3° from the normal to the ab plane, with a harmonic mean of 15.1.", "The remaining notes are on the crystal's structure and ground state.", "Learned potentials relaxed some other structures of this formula and put them higher, and DFT didn't calculate them, so one may still be lower.", "Spin–orbit coupling takes the ground state's density of states at the Fermi level from 0.60 to 0.81 per eV per atom. So large a change may come from a sharp peak, and is then unreliable."]}, "run_times": {"this_property": ["r²SCAN single point with band energies, 24 runs (10 atoms, 450 k-points, spin-polarised): from 28 s (bands at 112 k-points) to 96 s (bands at 525 k-points) on 16 vCPUs, summing to 21 min.", "BoltzTraP2, band interpolation and Boltzmann transport, 4 runs (10 atoms, 26 bands): from 10 s (112 irreducible k-points) to 31 s (1,876 irreducible k-points) on 4 vCPUs (AMD EPYC), summing to 73 s.", "BoltzTraP2, band interpolation and Boltzmann transport (10 atoms, 26 bands, 6,298 irreducible k-points): 2.1 min on 32 vCPUs (AMD EPYC).", "Together these used 6.7 vCPU-hours."]}}